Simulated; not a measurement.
{"formula": "CsCa(CO3)2", "space_group": "C2/c", "property": "plasma frequency and Fermi velocity", "method": {"name": "r²SCAN", "program": "The DFT code and BoltzTraP2 26.3.1", "known_error": "In our tests on 28 metals, its plasma frequencies missed the measured ones by 13% in the median and were mostly too high, most of all in the magnets Fe and FeSn, at 1.7 and 2.6 times the measured."}, "notes": ["BoltzTraP2 interpolated the bands from 501 irreducible k-points. The sums over the Fermi surface are at 300 K, without spin–orbit coupling. The plasma frequency is Drude's, unscreened. All electrons are taken to have one mean free path λ, which isn't calculated. Correlations that make electrons heavier are left out.", "These are the figures of the magnetic order that is given, and can change much with that order.", "The remaining notes are on the crystal's structure and ground state.", "r²SCAN can give a metal moments that are too large, or that the real one lacks, and can choose the wrong order."], "caution": "The crystal's structure or ground state is in some doubt; see the notes after the results.", "structure": {"cell": {"a": 9.235, "b": 9.951, "c": 7.57, "beta": 114.47}, "sites": [["Cs", "4e", 0, 0.1062, 0.25], ["Ca", "4e", 0, 0.6353, 0.25], ["C", "8f", 0.2161, 0.3874, 0.2328], ["O", "8f", 0.086, 0.3619, 0.0855], ["O", "8f", 0.1657, 0.1918, 0.7238], ["O", "8f", 0.225, 0.5089, 0.8354]], "relaxed_in": "r²SCAN", "starting_structure": "a calculated one from the Alexandria database"}, "values": {"plasma_frequency_eV": 0.5, "rms_fermi_velocity_1e5_m_per_s": 0.54, "resistivity_times_mean_free_path_1e-16_ohm_m2": 112, "lowest_plasma_frequency_eV": 0.33, "highest_plasma_frequency_eV": 0.58, "resistivity_times_mean_free_path_along_best_axis_1e-16_ohm_m2": 83.9, "resistivity_times_mean_free_path_along_worst_axis_1e-16_ohm_m2": 233, "spin_polarisation_of_current_percent": -100}, "ground_state": {"method": "r²SCAN", "program": "dft", "energy_above_hull_meV_per_atom": 65, "magnetic_order": "ferromagnetic", "kind_of_order_is_decided_in_this_method": false}, "notes_on_the_results": {"notes": ["The plasma frequency is 0.58 eV along b, 0.57 at 11° from the normal to the bc plane and 0.33 at 11° from c, with a root mean square of 0.50.", "The resistivity times λ is 83.9 × 10⁻¹⁶ Ω m² along b, 93.5 at 13° from the normal to the bc plane and 233 at 13° from c, with a harmonic mean of 112.", "The mean plasma frequency is 0.00 eV for the majority spin and 0.50 eV for the minority spin, which add in squares. In these sums the two spins have 0.00 and 0.52 states per eV and atom. With one relaxation time, the current's spin polarisation is 100%, in favour of the minority spin.", "The remaining notes are on the crystal's structure and ground state.", "The crystal's relaxation moved far from the starting structure.", "The magnetic order is undecided, since a rougher run with opposed spins, which are slight within the atomic spheres, ended near or below parallel spins and wasn't followed up.", "The crystal's carriers and moments are those of holes in its anions' p bands. A functional without exact exchange spreads such holes too far, and so can a hybrid on the same symmetric structure. A real crystal would probably trap them, on single anions or in bonds between two, and not be a magnetic metal."]}, "run_times": {"this_property": ["r²SCAN single point with band energies, 5 runs (20 atoms, 270 k-points, spin-polarised): from 27 s (bands at 196 k-points) to 2.4 min (bands at 320 k-points) on 16 vCPUs, summing to 7.1 min.", "BoltzTraP2, band interpolation and Boltzmann transport, 3 runs (20 atoms, 4 bands): from 2 s (72 irreducible k-points) to 3 s (501 irreducible k-points) on 4 vCPUs (AMD EPYC), summing to 7 s.", "Together these used 1.9 vCPU-hours."]}}